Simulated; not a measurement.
{"series": "surface segregation, as the strain changes (dopant: N; crystal: Si; face: (001)-2×1; cover: H)", "what_changes": "the strain", "about": "These values are gathered from the members' own records, and the series may have further members that aren't given here. A pair of members is compared in the methods that have both. The methods disagree on it if two put it in opposite orders, each by more than any stated margin, and it's otherwise too close to tell if one is within that margin. Signs are counted likewise. A percentage is null where the mean size is within the margin. Agreement between methods doesn't show that they're right.", "quantities": [{"quantity": "the segregation energy from a deep layer to the lowest site in the outermost layer of the atoms that it replaces, with any cover left in place, in eV", "methods_and_checks": ["Plane-wave PAW DFT on slabs in the DFT code, with no zero-point terms. The structures were relaxed with r²SCAN+rVV10, and any other method is a single point on those. This sort of step missed our check against measurements. Against 6 measured segregation enthalpies on Si(001) and Ge(001), r²SCAN+rVV10 was off by 0.29 eV on average (53% of their mean size), and too low in 4. On the same structures the error was 0.30 eV (53%) in HSE06-D3(BJ), 0.26 eV (47%) in rev-vdW-DF2, 0.28 eV (51%) in RPBE. Of 9 differences over 0.3 eV between those cases, r²SCAN+rVV10 had the right sign in 8, and was off by 0.39 eV (72%) on average. The references are all one laboratory's, from growth that may not have reached equilibrium, and no compound was checked. RPBE has no dispersion term, so can put a state that dispersion binds, as it does a large adsorbed molecule, far too high. The methods' agreement is therefore also counted without it. "], "members": [{"member": "strained by −1.5% in its plane", "note": "Its own record lists a doubt.", "r²SCAN+rVV10": -0.98, "HSE06-D3(BJ)": -1.07, "rev-vdW-DF2": -0.85, "RPBE": -0.94}, {"member": "strained by +1.5% in its plane", "note": "Its own record lists a doubt.", "r²SCAN+rVV10": -1.14, "HSE06-D3(BJ)": -1.27, "rev-vdW-DF2": -1.0, "RPBE": -1.07}, {"member": "strained by +3.0% in its plane", "note": "Its own record lists a doubt.", "r²SCAN+rVV10": -1.32, "HSE06-D3(BJ)": -1.43, "rev-vdW-DF2": -1.15, "RPBE": -1.24}], "agreement": {"margin": 0.03, "all methods but RPBE": {"on_each_member's_sign": {"agree": 3, "disagree": 0}, "on_each_pair's_order": {"agree": 3, "disagree": 0}}, "all methods": {"on_each_member's_sign": {"agree": 3, "disagree": 0}, "on_each_pair's_order": {"agree": 3, "disagree": 0}}, "HSE06-D3(BJ) against r²SCAN+rVV10": {"on_each_member's_sign": {"agree": 3, "disagree": 0}, "on_each_pair's_order": {"agree": 3, "disagree": 0}, "mean_difference": -0.11, "mean_absolute_difference_as_percent_of_the_mean_size": 9.6, "mean_absolute_difference_in_changes_between_members_as_percent_of_their_mean_size": 11.8}, "rev-vdW-DF2 against r²SCAN+rVV10": {"on_each_member's_sign": {"agree": 3, "disagree": 0}, "on_each_pair's_order": {"agree": 3, "disagree": 0}, "mean_difference": 0.147, "mean_absolute_difference_as_percent_of_the_mean_size": 12.8, "mean_absolute_difference_in_changes_between_members_as_percent_of_their_mean_size": 11.8}, "RPBE against r²SCAN+rVV10": {"on_each_member's_sign": {"agree": 3, "disagree": 0}, "on_each_pair's_order": {"agree": 3, "disagree": 0}, "mean_difference": 0.0633, "mean_absolute_difference_as_percent_of_the_mean_size": 5.5, "mean_absolute_difference_in_changes_between_members_as_percent_of_their_mean_size": 11.8}}}, {"quantity": "the segregation energy from a deep layer to the lowest site in the second outermost layer of the atoms that it replaces, with any cover left in place, in eV", "methods_and_checks": ["Plane-wave PAW DFT on slabs in the DFT code, with no zero-point terms. The structures were relaxed with r²SCAN+rVV10, and any other method is a single point on those. This sort of step missed our check against measurements. Against 6 measured segregation enthalpies on Si(001) and Ge(001), r²SCAN+rVV10 was off by 0.29 eV on average (53% of their mean size), and too low in 4. On the same structures the error was 0.30 eV (53%) in HSE06-D3(BJ), 0.26 eV (47%) in rev-vdW-DF2, 0.28 eV (51%) in RPBE. Of 9 differences over 0.3 eV between those cases, r²SCAN+rVV10 had the right sign in 8, and was off by 0.39 eV (72%) on average. The references are all one laboratory's, from growth that may not have reached equilibrium, and no compound was checked. RPBE has no dispersion term, so can put a state that dispersion binds, as it does a large adsorbed molecule, far too high. The methods' agreement is therefore also counted without it. "], "members": [{"member": "strained by −1.5% in its plane", "note": "Its own record lists a doubt.", "r²SCAN+rVV10": -0.77, "HSE06-D3(BJ)": -0.83, "rev-vdW-DF2": -0.69, "RPBE": -0.69}, {"member": "strained by +1.5% in its plane", "note": "Its own record lists a doubt.", "r²SCAN+rVV10": -0.99, "HSE06-D3(BJ)": -1.05, "rev-vdW-DF2": -0.89, "RPBE": -0.9}, {"member": "strained by +3.0% in its plane", "note": "Its own record lists a doubt.", "r²SCAN+rVV10": -1.1, "HSE06-D3(BJ)": -1.16, "rev-vdW-DF2": -0.98, "RPBE": -1.0}], "agreement": {"margin": 0.03, "all methods but RPBE": {"on_each_member's_sign": {"agree": 3, "disagree": 0}, "on_each_pair's_order": {"agree": 3, "disagree": 0}}, "all methods": {"on_each_member's_sign": {"agree": 3, "disagree": 0}, "on_each_pair's_order": {"agree": 3, "disagree": 0}}, "HSE06-D3(BJ) against r²SCAN+rVV10": {"on_each_member's_sign": {"agree": 3, "disagree": 0}, "on_each_pair's_order": {"agree": 3, "disagree": 0}, "mean_difference": -0.06, "mean_absolute_difference_as_percent_of_the_mean_size": 6.3, "mean_absolute_difference_in_changes_between_members_as_percent_of_their_mean_size": 0.0}, "rev-vdW-DF2 against r²SCAN+rVV10": {"on_each_member's_sign": {"agree": 3, "disagree": 0}, "on_each_pair's_order": {"agree": 3, "disagree": 0}, "mean_difference": 0.1, "mean_absolute_difference_as_percent_of_the_mean_size": 10.5, "mean_absolute_difference_in_changes_between_members_as_percent_of_their_mean_size": 12.1}, "RPBE against r²SCAN+rVV10": {"on_each_member's_sign": {"agree": 3, "disagree": 0}, "on_each_pair's_order": {"agree": 3, "disagree": 0}, "mean_difference": 0.09, "mean_absolute_difference_as_percent_of_the_mean_size": 9.4, "mean_absolute_difference_in_changes_between_members_as_percent_of_their_mean_size": 6.1}}}, {"quantity": "the segregation energy from a deep layer to a bare top site, whose covering atom goes to the gas as half a molecule, in eV", "methods_and_checks": ["Plane-wave PAW DFT on slabs in the DFT code, with no zero-point terms. The structures were relaxed with r²SCAN+rVV10, and any other method is a single point on those. This sort of step missed our check against measurements. Against 6 measured segregation enthalpies on Si(001) and Ge(001), r²SCAN+rVV10 was off by 0.29 eV on average (53% of their mean size), and too low in 4. On the same structures the error was 0.30 eV (53%) in HSE06-D3(BJ), 0.26 eV (47%) in rev-vdW-DF2, 0.28 eV (51%) in RPBE. Of 9 differences over 0.3 eV between those cases, r²SCAN+rVV10 had the right sign in 8, and was off by 0.39 eV (72%) on average. The references are all one laboratory's, from growth that may not have reached equilibrium, and no compound was checked. RPBE has no dispersion term, so can put a state that dispersion binds, as it does a large adsorbed molecule, far too high. The methods' agreement is therefore also counted without it. "], "members": [{"member": "strained by −1.5% in its plane", "note": "Its own record lists a doubt.", "r²SCAN+rVV10": -1.4, "HSE06-D3(BJ)": -1.43, "rev-vdW-DF2": -1.38, "RPBE": -1.5}, {"member": "strained by +1.5% in its plane", "note": "Its own record lists a doubt.", "r²SCAN+rVV10": -1.32, "HSE06-D3(BJ)": -1.33, "rev-vdW-DF2": -1.33, "RPBE": -1.45}, {"member": "strained by +3.0% in its plane", "note": "Its own record lists a doubt.", "r²SCAN+rVV10": -1.24, "HSE06-D3(BJ)": -1.24, "rev-vdW-DF2": -1.27, "RPBE": -1.39}], "agreement": {"margin": 0.03, "all methods but RPBE": {"on_each_member's_sign": {"agree": 3, "disagree": 0}, "on_each_pair's_order": {"agree": 3, "disagree": 0}}, "all methods": {"on_each_member's_sign": {"agree": 3, "disagree": 0}, "on_each_pair's_order": {"agree": 3, "disagree": 0}}, "HSE06-D3(BJ) against r²SCAN+rVV10": {"on_each_member's_sign": {"agree": 3, "disagree": 0}, "on_each_pair's_order": {"agree": 3, "disagree": 0}, "mean_difference": -0.0133, "mean_absolute_difference_as_percent_of_the_mean_size": 1.0, "mean_absolute_difference_in_changes_between_members_as_percent_of_their_mean_size": 18.8}, "rev-vdW-DF2 against r²SCAN+rVV10": {"on_each_member's_sign": {"agree": 3, "disagree": 0}, "on_each_pair's_order": {"agree": 3, "disagree": 0}, "mean_difference": -0.00667, "mean_absolute_difference_as_percent_of_the_mean_size": 1.5, "mean_absolute_difference_in_changes_between_members_as_percent_of_their_mean_size": 31.3}, "RPBE against r²SCAN+rVV10": {"on_each_member's_sign": {"agree": 3, "disagree": 0}, "on_each_pair's_order": {"agree": 3, "disagree": 0}, "mean_difference": -0.127, "mean_absolute_difference_as_percent_of_the_mean_size": 9.6, "mean_absolute_difference_in_changes_between_members_as_percent_of_their_mean_size": 31.2}}}]}